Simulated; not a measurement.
{"formula": "C10H12S3", "space_group": "C2/m", "property": "band gap", "method": {"name": "HSE06, without phonons or spin–orbit coupling, but for the values that name the coupling", "program": "dft", "known_error": ""}, "notes": ["HSE06's band edges were sought on its k-mesh, at points where the ground state's bands lie at or near their edges, and where its own levels pointed to a narrower gap. So a place that symmetry doesn't fix is usually taken from those bands, and is only rough.", "Coordinates of k are in the reciprocal axes of the conventional cell."], "structure": {"cell": {"a": 14.017, "b": 11.135, "c": 7.898, "beta": 125.35}, "sites": [["C", "4i", 0.1384, 0, 0.2652], ["C", "4i", 0.3329, 0, 0.2435], ["C", "8j", 0.1299, 0.2171, 0.2508], ["C", "8j", 0.156, 0.3371, 0.2017], ["C", "8j", 0.1741, 0.1112, 0.2314], ["C", "8j", 0.2434, 0.3881, 0.8325], ["H", "4i", 0.3895, 0, 0.19], ["H", "4i", 0.3903, 0, 0.4136], ["H", "8j", 0.1076, 0.4072, 0.2174], ["H", "8j", 0.1318, 0.3378, 0.0428], ["H", "8j", 0.1889, 0.3075, 0.7715], ["H", "8j", 0.2057, 0.1172, -0.0025], ["H", "8j", 0.2494, 0.3579, 0.3059], ["S", "4i", 0.0428, 0, 0.3405], ["S", "8j", 0.0402, 0.21, 0.3294]], "relaxed_in": "r²SCAN+rVV10", "starting_structure": "a measured one from the Crystallography Open Database"}, "values": {"band_gap_eV": 2.7, "gap_type": "indirect", "valence_top_at": "zone-boundary point k = (1, 0, 0)", "conduction_bottom_at": "zone-boundary point k = (1, 0, −0.5)", "least_direct_gap_eV": 2.74, "least_direct_gap_at": "near k = (1.19, 0, −0.29)", "band_gap_with_spin_orbit_eV": 2.7}, "ground_state": {"method": "r²SCAN+rVV10", "program": "dft", "energy_above_hull_meV_per_atom": 96, "band_gap_eV": 2.17, "magnetic_order": "none"}, "notes_on_the_results": {"notes": ["Spin–orbit coupling doesn't change the gap in r²SCAN on this structure, and so is taken not to change HSE06's.", "The remaining notes are on the crystal's structure and ground state.", "Its volume ends 6% smaller than in the measured structure from which it began. The calculation leaves out thermal and zero-point expansion."]}, "run_times": {"this_property": ["HSE06 single point with band energies (50 atoms, 3×3×3 k-mesh, bands at 7 k-points): 30 s on 32 vCPUs (Intel Xeon).", "r²SCAN single point, 2 runs (50 atoms): 5 s (24 k-points) and 9 s (105 k-points) on 16 vCPUs (AMD EPYC).", "r²SCAN single point with band energies, 2 runs (50 atoms, 24 k-points): 8 s (bands at 32 k-points) and 13 s (bands at 67 k-points) on 16 vCPUs (AMD EPYC).", "r²SCAN+SOC single point with band energies (50 atoms, 24 k-points, with a search for the band edges over many further k-points): 17 s on 16 vCPUs (AMD EPYC).", "Together these used 30 vCPU-minutes.", "Of these, the runs added for a study of the band edges with spin–orbit coupling (methods run: r²SCAN, r²SCAN+SOC) used 14 vCPU-minutes.", "A calculation may also rest on runs that weren't added for it."]}}